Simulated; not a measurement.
{"series": "B on Si's site in different crystals", "what_changes": "the host, in order of its band gap", "about": "These values are gathered from the members' own records, and the series may have further members that aren't given here. A pair of members is compared in the methods that have both. The methods disagree on it if two put it in opposite orders, each by more than any stated margin, and it's otherwise too close to tell if one is within that margin. Signs are counted likewise. A percentage is null where the mean size is within the margin. Agreement between methods doesn't show that they're right.", "quantities": [{"quantity": "the donor level, at which it stops being positive, in eV below the conduction-band bottom", "methods_and_checks": ["Each member is one guest atom in a supercell at one k-point, corrected for the cell's size, and usually by a larger cell in r²SCAN, which in narrow gaps has four. With VASP its structures were searched for in PBEsol and relaxed in r²SCAN, with rVV10 where that is named. The hybrids HSE06 and DD-RSH-CAM, in our DFT code, start mainly from those and from each other's, and r²SCAN's levels are set against HSE06's band edges, so the three aren't independent. Spin–orbit coupling is left out. Where an element has several sites, members may be on different ones. A value that isn't settled is left out, and the members' own records have further doubts. On 104 measured levels r²SCAN was 14% of the gap off on average, which passed our mark. It missed on 3d metals on a site and in Ge. On 105 measured levels HSE06 was 13% of the gap off on average, which passed our mark. It missed on 3d metals on a site, on interstitials and in Ge. On 98 measured levels DD-RSH-CAM was 16% of the gap off on average, which passed our mark. It missed on 3d metals on a site, on interstitials, in Ge, on single acceptors, on interstitial hydrogen and on 3d metals. The tests of the method as it's run here weren't blind: the calculation, and our rules for which values count, were refined after results on those cases had been seen, though nothing was fitted to them. In earlier blind tests against measurement, all three passed our mark on hydrogen and missed it on single donors, and r²SCAN passed it on 3d metals and missed it on single acceptors. A level in the gap is never negative, so the tally of signs says nothing here."], "members": [{"member": "MoSi2 (P6_222)", "note": "None was found in each method."}, {"member": "RuSi (P2_13)", "note": "None was found in each method."}, {"member": "GeSi3 (P-4m2)", "note": "None was found in each method."}, {"member": "GeSi (F-43m)", "note": "None was found in each method."}, {"member": "Si (Fd-3m)", "note": "None was found in each method."}, {"member": "SiC (F-43m)", "note": "None is counted, though there may be one, in each method."}, {"member": "SiC (P6_3mc)", "note": "None is counted, though there may be one, in each method."}, {"member": "Si2CN4 (Aea2)", "note": "None is counted, though there may be one, in r²SCAN and HSE06.", "DD-RSH-CAM": 6.91}, {"member": "Si3N4 (P6_3/m)", "note": "None was found in r²SCAN and HSE06.", "DD-RSH-CAM": 6.42}, {"member": "ZrSiO4 (I4_1/amd)", "note": "It is (+1/−1) in HSE06. It is (+3/0) in DD-RSH-CAM. It isn't settled in r²SCAN. It was also given starting structures that our other runs suggested, which other members may have lacked.", "HSE06": 5.31, "DD-RSH-CAM": 5.85}, {"member": "Si3N4 (P31c)", "note": "None is counted, though there may be one, in HSE06. It isn't settled in r²SCAN and DD-RSH-CAM. It has no larger supercell."}, {"member": "Si2ON2 (Cmc2_1)", "note": "None is counted, though there may be one, in r²SCAN.", "HSE06": 6.39, "DD-RSH-CAM": 6.89}, {"member": "HfSiO4 (I4_1/amd)", "note": "It isn't settled in r²SCAN. It was also given starting structures that our other runs suggested, which other members may have lacked.", "HSE06": 6.2, "DD-RSH-CAM": 6.76}, {"member": "SiO2 (P3_221)", "note": "It is (+3/0) in HSE06 and DD-RSH-CAM. It isn't settled in r²SCAN. It was also given starting structures that our other runs suggested, which other members may have lacked.", "HSE06": 7.12, "DD-RSH-CAM": 8.33}], "agreement": {"margin": 0.05, "HSE06 against DD-RSH-CAM": {"on_each_member's_sign": {"agree": 4, "disagree": 0}, "on_each_pair's_order": {"agree": 6, "disagree": 0}, "mean_difference": -0.702, "mean_absolute_difference_as_percent_of_the_mean_size": 10.1, "mean_absolute_difference_in_changes_between_members_as_percent_of_their_mean_size": 28.4}}}, {"quantity": "the acceptor level, at which it turns negative, in eV above the valence-band top", "methods_and_checks": ["Each member is one guest atom in a supercell at one k-point, corrected for the cell's size, and usually by a larger cell in r²SCAN, which in narrow gaps has four. With VASP its structures were searched for in PBEsol and relaxed in r²SCAN, with rVV10 where that is named. The hybrids HSE06 and DD-RSH-CAM, in our DFT code, start mainly from those and from each other's, and r²SCAN's levels are set against HSE06's band edges, so the three aren't independent. Spin–orbit coupling is left out. Where an element has several sites, members may be on different ones. A value that isn't settled is left out, and the members' own records have further doubts. On 104 measured levels r²SCAN was 14% of the gap off on average, which passed our mark. It missed on 3d metals on a site and in Ge. On 105 measured levels HSE06 was 13% of the gap off on average, which passed our mark. It missed on 3d metals on a site, on interstitials and in Ge. On 98 measured levels DD-RSH-CAM was 16% of the gap off on average, which passed our mark. It missed on 3d metals on a site, on interstitials, in Ge, on single acceptors, on interstitial hydrogen and on 3d metals. The tests of the method as it's run here weren't blind: the calculation, and our rules for which values count, were refined after results on those cases had been seen, though nothing was fitted to them. In earlier blind tests against measurement, all three passed our mark on hydrogen and missed it on single donors, and r²SCAN passed it on 3d metals and missed it on single acceptors. A level in the gap is never negative, so the tally of signs says nothing here."], "members": [{"member": "MoSi2 (P6_222)", "note": "A hydrogen-like model gives it in each method.", "r²SCAN": 0.0, "HSE06": 0.0, "DD-RSH-CAM": 0.0}, {"member": "RuSi (P2_13)", "note": "A hydrogen-like model gives it in each method.", "r²SCAN": 0.01, "HSE06": 0.0, "DD-RSH-CAM": 0.0}, {"member": "GeSi3 (P-4m2)", "note": "A hydrogen-like model gives it in each method.", "r²SCAN": 0.03, "HSE06": 0.03, "DD-RSH-CAM": 0.03}, {"member": "GeSi (F-43m)", "note": "A hydrogen-like model gives it in each method.", "r²SCAN": 0.03, "HSE06": 0.03, "DD-RSH-CAM": 0.03}, {"member": "Si (Fd-3m)", "note": "A hydrogen-like model gives it in each method.", "r²SCAN": 0.05, "HSE06": 0.05, "DD-RSH-CAM": 0.05}, {"member": "SiC (F-43m)", "note": "It rests on a trapped carrier's orbital in r²SCAN.", "r²SCAN": 0.47, "HSE06": 0.35, "DD-RSH-CAM": 0.55}, {"member": "SiC (P6_3mc)", "note": "It rests on a trapped carrier's orbital in r²SCAN.", "r²SCAN": 0.38, "HSE06": 0.26, "DD-RSH-CAM": 0.45}, {"member": "Si2CN4 (Aea2)", "note": "It rests on a trapped carrier's orbital in r²SCAN.", "r²SCAN": 1.92, "HSE06": 1.11, "DD-RSH-CAM": 2.42}, {"member": "Si3N4 (P6_3/m)", "r²SCAN": 1.03, "HSE06": 0.81, "DD-RSH-CAM": 1.56}, {"member": "ZrSiO4 (I4_1/amd)", "note": "It is (+1/−1) in HSE06. It rests on a trapped carrier's orbital in r²SCAN. It was also given starting structures that our other runs suggested, which other members may have lacked.", "r²SCAN": 1.45, "HSE06": 1.15, "DD-RSH-CAM": 2.46}, {"member": "Si3N4 (P31c)", "note": "It rests on a trapped carrier's orbital in r²SCAN. It has no larger supercell.", "r²SCAN": 1.27, "HSE06": 0.9, "DD-RSH-CAM": 1.61}, {"member": "Si2ON2 (Cmc2_1)", "note": "It rests on a trapped carrier's orbital in r²SCAN.", "r²SCAN": 1.69, "HSE06": 1.05, "DD-RSH-CAM": 2.18}, {"member": "HfSiO4 (I4_1/amd)", "note": "It rests on a trapped carrier's orbital in r²SCAN. It was also given starting structures that our other runs suggested, which other members may have lacked.", "r²SCAN": 1.56, "HSE06": 1.17, "DD-RSH-CAM": 2.52}, {"member": "SiO2 (P3_221)", "note": "It rests on a trapped carrier's orbital in r²SCAN. It was also given starting structures that our other runs suggested, which other members may have lacked.", "r²SCAN": 3.12, "HSE06": 1.95, "DD-RSH-CAM": 4.37}], "agreement": {"margin": 0.05, "all methods": {"on_each_member's_sign": {"agree": 9, "disagree": 0, "too_close_to_tell": 5}, "on_each_pair's_order": {"agree": 75, "disagree": 3, "too_close_to_tell": 13}}, "HSE06 against r²SCAN": {"on_each_member's_sign": {"agree": 9, "disagree": 0, "too_close_to_tell": 5}, "on_each_pair's_order": {"agree": 76, "disagree": 3, "too_close_to_tell": 12}, "mean_difference": -0.296, "mean_absolute_difference_as_percent_of_the_mean_size": 31.9, "mean_absolute_difference_in_changes_between_members_as_percent_of_their_mean_size": 36.0}, "DD-RSH-CAM against r²SCAN": {"on_each_member's_sign": {"agree": 9, "disagree": 0, "too_close_to_tell": 5}, "on_each_pair's_order": {"agree": 76, "disagree": 3, "too_close_to_tell": 12}, "mean_difference": 0.373, "mean_absolute_difference_as_percent_of_the_mean_size": 40.3, "mean_absolute_difference_in_changes_between_members_as_percent_of_their_mean_size": 45.0}}}, {"quantity": "formation energy from the elements at 0 K, with the Fermi level in mid-gap, in eV", "methods_and_checks": ["The guest comes from its element at 0 K, and any atom that it replaces returns to its own, so no compound limits their chemical potentials. The Fermi level is in the middle of HSE06's gap, and each method has its own lowest charge there. The elements have r²SCAN's structures and magnetic orders in each method, but for weak moments and moves worth under 0.05 eV, and any change that r²SCAN found in a larger supercell is added in each. Unless it's noted otherwise, the r²SCAN and rev-vdW-DF2 values are VASP's, shifted by our DFT code's difference from it on single points in r²SCAN. The HSE06 value comes from the same code and supercells as its levels, with no dispersion forces. The rev-vdW-DF2 value comes from single points in VASP on r²SCAN's structures and spins, at each charge within 0.5 eV of the lowest in r²SCAN. HSE06's and rev-vdW-DF2's formation energies haven't been checked against measurements."], "members": [{"member": "MoSi2 (P6_222)", "r²SCAN": 1.02, "HSE06": 1.1, "rev-vdW-DF2": 0.78}, {"member": "RuSi (P2_13)", "r²SCAN": 1.8, "HSE06": 1.93, "rev-vdW-DF2": 1.61}, {"member": "GeSi3 (P-4m2)", "r²SCAN": 0.68, "HSE06": 0.73, "rev-vdW-DF2": 0.42}, {"member": "GeSi (F-43m)", "r²SCAN": 0.74, "HSE06": 0.76, "rev-vdW-DF2": 0.46}, {"member": "Si (Fd-3m)", "r²SCAN": 0.71, "HSE06": 0.76, "rev-vdW-DF2": 0.51}, {"member": "SiC (F-43m)", "r²SCAN": 2.35, "HSE06": 2.33, "rev-vdW-DF2": 1.99}, {"member": "SiC (P6_3mc)", "r²SCAN": 1.8, "HSE06": 1.78, "rev-vdW-DF2": 1.44}, {"member": "Si2CN4 (Aea2)", "r²SCAN": 1.46, "HSE06": 1.37, "rev-vdW-DF2": 0.98}, {"member": "Si3N4 (P6_3/m)", "r²SCAN": 1.17, "HSE06": 1.09, "rev-vdW-DF2": 0.67}, {"member": "ZrSiO4 (I4_1/amd)", "note": "It was also given starting structures that our other runs suggested, which other members may have lacked.", "r²SCAN": 2.38, "HSE06": 2.38, "rev-vdW-DF2": 1.93}, {"member": "Si3N4 (P31c)", "note": "It has no larger supercell.", "r²SCAN": 1.12, "HSE06": 1.03, "rev-vdW-DF2": 0.62}, {"member": "Si2ON2 (Cmc2_1)", "r²SCAN": 1.55, "HSE06": 1.44, "rev-vdW-DF2": 1.09}, {"member": "HfSiO4 (I4_1/amd)", "note": "It was also given starting structures that our other runs suggested, which other members may have lacked.", "r²SCAN": 2.0, "HSE06": 1.98, "rev-vdW-DF2": 1.56}, {"member": "SiO2 (P3_221)", "note": "It was also given starting structures that our other runs suggested, which other members may have lacked.", "r²SCAN": 2.86, "HSE06": 2.7, "rev-vdW-DF2": 2.45}], "agreement": {"margin": 0.1, "all methods": {"on_each_member's_sign": {"agree": 14, "disagree": 0}, "on_each_pair's_order": {"agree": 81, "disagree": 1, "too_close_to_tell": 9}}, "HSE06 against r²SCAN": {"on_each_member's_sign": {"agree": 14, "disagree": 0}, "on_each_pair's_order": {"agree": 81, "disagree": 0, "too_close_to_tell": 10}, "mean_difference": -0.0186, "mean_absolute_difference_as_percent_of_the_mean_size": 4.3, "mean_absolute_difference_in_changes_between_members_as_percent_of_their_mean_size": 11.8}, "rev-vdW-DF2 against r²SCAN": {"on_each_member's_sign": {"agree": 14, "disagree": 0}, "on_each_pair's_order": {"agree": 81, "disagree": 1, "too_close_to_tell": 9}, "mean_difference": -0.366, "mean_absolute_difference_as_percent_of_the_mean_size": 23.7, "mean_absolute_difference_in_changes_between_members_as_percent_of_their_mean_size": 16.4}}}]}